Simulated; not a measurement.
{"formula": "ScMg2Pd5", "space_group": "I4/mmm", "property": "optical response and colour of a metal", "method": {"name": "r²SCAN", "program": "dft", "known_error": "In our tests on 21 metals, its reflectance near 633 nm missed the measured one by 4 percentage points in the median, but by 19 to 28 in copper, TiN and AuAl₂, and in an earlier test by 38 in VN."}, "notes": ["The spectrum is that of independent particles, without local fields or spin–orbit coupling. The free electrons' damping isn't calculated, but taken as 0.1 eV. The transitions between bands are smeared by 0.1 eV, and their lifetimes, which would smooth peaks and dips, are left out.", "A reflectance is a flat surface's at normal incidence, and the colour is that of its mirror reflection in daylight. They and ε are means over polarisations. The film is free-standing and has that mean ε, and the sunlight is AM1.5G. The sphere is far smaller than the wavelength, and a value for a range is a mean over photon energy. The dip is the lowest clear local minimum from 390 to 750 nm, and its place is only rough.", "The lowest plasmon is taken as the first energy at which ε₁ rises through zero with an ε₂ under 2, or under 5 if that zero is sharp. The strongest peak of energy loss can lie far higher. Over 8 eV ε₁ often grazes zero, so the plasmon can be many eV wide, and another zero could have counted. Its energy hasn't been tested against measurement."], "structure": {"cell": {"a": 4.14, "c": 14.631}, "sites": [["Sc", "2a", 0, 0, 0], ["Mg", "4e", 0, 0, 0.2514], ["Pd", "2b", 0, 0, 0.5], ["Pd", "8g", 0, 0.5, 0.1305]], "relaxed_in": "r²SCAN", "starting_structure": "a calculated one from the Alexandria database"}, "values": {"unscreened_plasma_energy_of_free_electrons_eV": 4.36, "least_unscreened_plasma_energy_over_polarisations_eV": 4.12, "polarisation_of_plasmon_and_onset": "along c", "lowest_plasmon_eV": 8.87, "interband_onset_eV": null, "reflectance_percent": {"450 nm": 62, "550 nm": 57, "633 nm": 51, "650 nm": 51}, "permittivity_at_633_nm": {"ε1": 5.1, "ε2": 21}, "dip_in_reflectance": {"wavelength_nm": 670, "reflectance_percent": 50}, "interband_ε2": {"0.5 eV": 83, "0.75 eV": 45, "1 eV": 18, "1.25 eV": 18, "1.5 eV": 22, "2 eV": 21, "3 eV": 12, "5 eV": 5.3}, "colour_CIELAB": {"L*": 80, "a*": -3, "b*": -5, "C*": 5}, "sunlight_absorbed_by_an_opaque_piece_percent": 41, "daylight_through_a_10_nm_film_percent": 18, "width_of_hyperbolic_range_eV": 0.0, "absorption_of_a_small_sphere_in_water_um2_per_um3": {"400 to 700 nm": 14, "700 to 1350 nm": 6.4}, "mean_interband_ε2_from_800_to_2500_nm": 33}, "ground_state": {"method": "r²SCAN", "program": "dft", "energy_above_hull_meV_per_atom": 33, "magnetic_order": "none"}, "notes_on_the_results": {"notes": ["The free electrons' plasma energy is 4.36 eV (4.1 across c and 4.8 along c). The plasmon is given for light polarised along c, where the crystal conducts best. That polarisation's ε₁ first rises through zero at 1.41 eV, but with an ε₂ of 14 that is too damped to count as a plasmon. The lowest zero that is sharp, or has little loss, is the plasmon at 8.87 eV.", "Up to 8 eV, the mean ε₂ of the transitions between bands has local peaks of 83 at 0.5 eV and 25 at 2.3 eV. For light polarised along c, the ε₂ of the transitions between bands is already over 1 at 0.3 eV, the lowest energy that is looked at, so no onset is given. A clear window, in which it stays under 1 just above the plasmon, is looked for only where the plasmon lies under 5 eV.", "At 633 nm, depending on the polarisation, it reflects 52% across c and 50% along c, a contrast of 2 points.", "The absorption of a small sphere of it in water has no strong, clear peak between 0.5 and 5 eV, but rises to 97 μm² per μm³ by 5 eV. The sphere's plasmon needs ε₁ near −3.5 and a small ε₂.", "From 1.14 eV to 1.40 eV, ε₁ is negative for one polarisation and positive for another, and that is the widest of several such stretches. But to count as hyperbolic it has to be larger in size than ε₂ in both, and no such range is 0.05 eV wide. Within that stretch it comes nearest at 1.28 eV, where ε is 5.6 + 23i across c and −6.9 + 12i along c."]}, "run_times": {"this_property": ["r²SCAN single point with independent-particle optics (8 atoms, 512 k-points, 131 bands, k·p interpolation between the k-points): 1.7 min on 4 vCPUs (AMD EPYC)."]}}